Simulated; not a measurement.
{"formula": "Ba2SiO2S2", "space_group": "P2_1/m", "property": "lattice thermal conductivity", "of": {"temperature_K": 600}, "method": {"name": "the phonons' Boltzmann equation with three-phonon, four-phonon and isotope scattering, and wave-like tunnelling between branches, on forces from r²SCAN", "program": "The DFT code, phono3py 4.13 and FourPhonon 1.3, with our own scripts for the force constants", "known_error": "In our test of r²SCAN near 300 K on 7 crystals with such strongly damped phonons, it was typically a factor of 1.4 from the measured value, and mostly too low."}, "notes": ["The crystal is taken as perfectly ordered, and any mixing of its elements on one kind of site, as in a solid solution, would usually lower the conductivity, and greatly if their masses differ widely.", "The conductivity is a mean over directions, for the perfect lattice as it is at 0 K, whether or not that survives to this temperature.", "The force constants were fitted to the forces in 100 randomly displaced supercells, with Born charges found by perturbation theory with r²SCAN.", "The strongest bonds set the cubic forces' share, which says little of a loosely held atom.", "The carriers' medians are weighted by the heat that each mode carries, and that of the free path needn't be the product of the other two. These medians follow whichever modes still carry the heat, so more scattering can raise them.", "Branches are counted from the lowest at each wavevector.", "The phonons' mesh has 567 wavevectors, and a listed mode's share of the heat is that of all its equivalent wavevectors together. The modes nearest Γ also stand for the longer waves that the mesh misses, so their shares, and those of the lowest frequencies, depend on the mesh. The four-phonon rates are sampled at random, so the lifetime and share of a mode that is scattered mostly that way can be far off.", "Tunnelling between branches is in the conductivity, and is left out of the shares of the heat and of the medians.", "An element's sites are numbered in the order in which the structure lists them.", "Wavevectors q are in the reciprocal axes of the conventional cell.", "The remaining notes are on the crystal's structure and ground state.", "The gap in r²SCAN is typically 20 to 30% too narrow, by our tests."], "caution": "Some of these results are doubtful; see the notes after them.", "values": {"conductivity_W_per_m_K": 1.2, "conductivity_by_axis_W_per_m_K": {"a": 0.93, "b": 1.6, "c": 0.92}, "principal_conductivities_W_per_m_K": [0.88, 1.0, 1.6], "isotopically_pure_conductivity_W_per_m_K": 1.2, "conductivity_in_100_nm_grains_W_per_m_K": 0.99, "conductivity_by_axis_within_one_100_nm_grain_W_per_m_K": {"a": 0.75, "b": 1.4, "c": 0.8}, "frequency_below_which_heat_is_carried_in_100_nm_grains_cm-1": {"50%": 46, "90%": 186}, "percent_of_heat_by_the_lowest_three_branches_in_100_nm_grains": 66, "lattice_thermal_diffusivity_mm2_per_s": 0.66, "isochoric_heat_capacity_MJ_per_m3_K": 1.77, "heat_carriers": {"median_free_path_nm": 12, "median_speed_km_per_s": 2.2, "median_lifetime_ps": 5.4, "percent_of_heat_capacity_that_carries_half_the_heat": 0.93}, "frequency_below_which_heat_is_carried_cm-1": {"50%": 40, "90%": 146}, "percent_of_heat_by_frequency_cm-1": {"0 to 100": 84, "100 to 200": 8, "200 to 300": 1, "300 to 400": 2, "400 to 500": 0, "500 to 600": 5, "over 600": 1}, "percent_of_heat_by_branch": {"1": 27, "2": 25, "3": 20, "4": 4, "5": 1, "6": 1, "7 to 42": 21}, "modes_that_carry_the_most_heat": [{"branch": 2, "at": "q = (0, 1/9, 0)", "equivalent_wavevectors": 2, "frequency_cm-1": 15, "speed_km_per_s": 2.4, "lifetime_ps": 58, "percent_of_heat": 3.0}, {"branch": 3, "at": "q = (1/9, 1/9, 0)", "equivalent_wavevectors": 4, "frequency_cm-1": 37, "speed_km_per_s": 4.4, "lifetime_ps": 10, "percent_of_heat": 2.9}, {"branch": 1, "at": "q = (1/9, 0, 0)", "equivalent_wavevectors": 2, "frequency_cm-1": 14, "speed_km_per_s": 2.3, "lifetime_ps": 64, "percent_of_heat": 2.8}, {"branch": 3, "at": "q = (0, 1/9, 0)", "equivalent_wavevectors": 2, "frequency_cm-1": 29, "speed_km_per_s": 4.8, "lifetime_ps": 14, "percent_of_heat": 2.8}, {"branch": 3, "at": "q = (1/9, 0, 0)", "equivalent_wavevectors": 2, "frequency_cm-1": 24, "speed_km_per_s": 3.9, "lifetime_ps": 18, "percent_of_heat": 2.3}, {"branch": 3, "at": "q = (0, 1/9, 1/7)", "equivalent_wavevectors": 4, "frequency_cm-1": 36, "speed_km_per_s": 4.2, "lifetime_ps": 7.8, "percent_of_heat": 2.0}, {"branch": 1, "at": "q = (1/9, 1/9, −1/7)", "equivalent_wavevectors": 4, "frequency_cm-1": 21, "speed_km_per_s": 2.3, "lifetime_ps": 21, "percent_of_heat": 1.6}, {"branch": 3, "at": "q = (0, 0, 1/7)", "equivalent_wavevectors": 2, "frequency_cm-1": 25, "speed_km_per_s": 4.0, "lifetime_ps": 11, "percent_of_heat": 1.5}], "heat_capacity_weighted_anharmonic_linewidth_percent_of_frequency": 6.3, "that_linewidth_without_four_phonon_scattering_percent": 4.1, "cubic_forces_at_classical_thermal_displacements_percent_of_harmonic": 24, "four_phonon_percent_of_heat_carrying_phonons_scattering": 15, "tunnelling_percent_of_conductivity": 16}, "structure": {"cell": {"a": 6.563, "b": 6.146, "c": 8.085, "beta": 108.3}, "sites": [["Ba", "2e", 0.1901, 0.25, 0.0265], ["Ba", "2e", 0.2257, 0.25, 0.5549], ["Si", "2e", 0.7896, 0.25, 0.2068], ["O", "4f", 0.0596, 0.5337, 0.7473], ["S", "2e", 0.5921, 0.25, 0.3718], ["S", "2e", 0.6354, 0.25, 0.9317]], "relaxed_in": "r²SCAN", "starting_structure": "a calculated one from the Open Quantum Materials Database"}, "ground_state": {"method": "r²SCAN", "program": "dft", "energy_above_hull_meV_per_atom": 110, "magnetic_order": "none"}, "notes_on_the_results": {"notes": ["The direction of the lowest principal value lies 31° from c.", "The conductivity would be 18% higher without four-phonon scattering, and unchanged in the relaxation-time approximation.", "Our own correction for the longest sound waves, which phono3py's mesh samples poorly, gives 11% of the conductivity.", "The grains' walls are taken to scatter every phonon. The conductivity in grains includes 0.18 W/(m K) of tunnelling, which was calculated again with the walls' scattering added to the modes' widths. The values by axis within one grain include tunnelling.", "Tunnelling isn't calculated again for the mean values without four-phonon scattering and with one isotope of each element, but is held at 0.18 W/(m K).", "By the fitted force constants, the lowest optical mode at Γ is 54 cm⁻¹, with 87% of its kinetic energy on Ba (55% on Ba1 and 32% on Ba2); and the lowest mode of the waves that double the cell, at q = (0, 0, 1/2), is 38 cm⁻¹, moving the atoms mostly along b, with 72% of its kinetic energy on Ba (65% on Ba1) and 15% on S (11% on S2). Under 40 cm⁻¹ the fit can be off by tens of cm⁻¹, and can hide a weak instability. A mode can be low because its atoms are heavy, so these shares needn't show which atom is held most loosely.", "At 600 K its phonons are strongly damped. Heat then also shifts their frequencies, which is left out, and can change the value by a third or more.", "A separate calculation of its harmonic spectrum, by frozen waves, found no imaginary mode at its own wavevectors."]}, "run_times": {"this_property": ["Drawing of randomly displaced supercells: 1 s on 4 vCPUs (Intel Xeon).", "r²SCAN single point, 38 runs: from 11 s (42 atoms, 2 k-points) to 33 s (70 atoms, 2 k-points) on 4 vCPUs (Intel Xeon), summing to 16 min.", "r²SCAN single point, 66 runs: from 5 s (42 atoms, 2×2×2 k-mesh) to 27 s (70 atoms, 4 k-points) on 16 vCPUs, summing to 11 min.", "r²SCAN DFPT permittivity and Born charges with their ground state (14 atoms, 36 k-points, further k-points of its own for the field's response): 15 s on 16 vCPUs (AMD EPYC).", "phono3py and FourPhonon, phonon Boltzmann transport with three-phonon scattering and randomly sampled four-phonon processes, after a fit of force constants to given forces (14 atoms, 567 three-phonon q-points): 5.2 min on 16 vCPUs (AMD EPYC).", "Together these used 5.4 vCPU-hours."]}}